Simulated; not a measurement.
{"formula": "AgInSeS", "space_group": "I2_12_12_1", "property": "Seebeck coefficient against doping and temperature", "of": {"carriers": "holes"}, "method": {"name": "Boltzmann equation at a constant relaxation time, on HSE06's bands with spin–orbit coupling, as our own script fitted them to its levels and r²SCAN's", "program": "The DFT code and BoltzTraP2 26.3.1", "known_error": "In our tests on 16 doped crystals with gaps under 1 eV in r²SCAN, it missed 66 measured coefficients by 20 μV/K in the median, and nine in ten by under 70."}, "notes": ["BoltzTraP2 interpolated the bands from 185 k-points that symmetry leaves distinct, and misses further points near the edges by about 1 meV.", "Each mass is that of one parabolic band with as many holes and the same conductivity or Seebeck coefficient.", "The values without an axis are for grains of all orientations side by side.", "While one sign of carrier conducts, the coefficient depends on how the relaxation time changes with energy, and not on its length. The second set of values has scattering in proportion to the density of states, which in doped crystals missed measurements by more, nearly always falling short, and sometimes had the wrong sign.", "Doping only moves the Fermi level in the static crystal's bands, which is crude at 10²¹ per cm³. Phonon drag and polarons are left out, and whether the crystal can be so doped or so heated isn't calculated.", "The remaining notes are on the crystal's structure and ground state.", "r²SCAN+rVV10 puts Cu's and Ag's filled d levels too high, so such a compound's gap is typically 0.6 to 1.1 eV too narrow, and can close."], "caution": "Some of these results are doubtful; see the notes after them.", "structure": {"cell": {"a": 5.875, "b": 6.081, "c": 11.544}, "sites": [["Ag", "4c", 0, 0.25, 0.1054], ["In", "4c", 0, 0.25, 0.6253], ["Se", "4a", 0.757, 0, 0.25], ["S", "4b", 0.25, 0.9792, 0]], "relaxed_in": "r²SCAN+rVV10", "starting_structure": "a calculated one from the Materials Project"}, "values": {"net_doping_per_cm3": [1e+18, 1e+19, 1e+20, 1e+21], "seebeck_coefficient_microvolt_per_K": {"300 K": [471, 283, 142, 60], "600 K": [623, 427, 247, 114], "900 K": [704, 509, 317, 154]}, "seebeck_coefficient_with_scattering_by_density_of_states_microvolt_per_K": {"300 K": [367, 180, 55, 11], "600 K": [499, 304, 133, 30], "900 K": [528, 385, 199, 60]}, "seebeck_coefficient_by_axis_microvolt_per_K": {"a": {"300 K": [503, 312, 154, 55], "600 K": [635, 438, 252, 115], "900 K": [711, 516, 323, 160]}, "b": {"300 K": [494, 303, 150, 66], "600 K": [637, 441, 257, 118], "900 K": [713, 517, 324, 155]}, "c": {"300 K": [440, 252, 123, 58], "600 K": [600, 405, 232, 108], "900 K": [688, 493, 304, 146]}}, "conductivity_over_relaxation_time_1e18_per_ohm_m_s": {"300 K": [0.04, 0.38, 3.2, 25], "600 K": [0.03, 0.3, 2.8, 23], "900 K": [0.025, 0.24, 2.4, 20]}, "conductivity_over_relaxation_time_by_axis_1e18_per_ohm_m_s": {"a": {"300 K": [0.032, 0.32, 3.2, 25], "600 K": [0.029, 0.29, 2.8, 23], "900 K": [0.025, 0.25, 2.4, 20]}, "b": {"300 K": [0.032, 0.31, 3.0, 25], "600 K": [0.028, 0.28, 2.7, 23], "900 K": [0.024, 0.24, 2.3, 20]}, "c": {"300 K": [0.055, 0.51, 3.5, 24], "600 K": [0.033, 0.33, 2.9, 22], "900 K": [0.025, 0.25, 2.4, 19]}}, "undoped_seebeck_coefficient_microvolt_per_K": {"900 K": -519}, "undoped_seebeck_coefficient_with_scattering_by_density_of_states_microvolt_per_K": {"900 K": -684}, "undoped_seebeck_coefficient_by_axis_microvolt_per_K": {"a": {"900 K": -524}, "b": {"900 K": -510}, "c": {"900 K": -523}}, "undoped_conductivity_over_relaxation_time_1e18_per_ohm_m_s": {"900 K": 0.0026}, "undoped_conductivity_over_relaxation_time_by_axis_1e18_per_ohm_m_s": {"a": {"900 K": 0.0027}, "b": {"900 K": 0.0024}, "c": {"900 K": 0.0027}}, "undoped_carriers_of_each_sign_per_cm3": {"900 K": 1.4e+16}, "fermi_level_below_the_valence_band_top_eV": {"300 K": [-0.07, -0.01, 0.08, 0.24], "600 K": [-0.22, -0.1, 0.03, 0.22], "900 K": [-0.41, -0.23, -0.05, 0.18]}, "conductivity_mass_in_electron_masses": {"300 K": [0.71, 0.74, 0.88, 1.1], "600 K": [0.93, 0.94, 1.0, 1.2], "900 K": [1.1, 1.2, 1.2, 1.4]}, "seebeck_mass_in_electron_masses": {"300 K": [0.84, 0.89, 1.2, 2.0], "600 K": [1.4, 1.4, 1.5, 2.1], "900 K": [1.7, 1.7, 1.8, 2.1]}, "highest_power_factor_over_relaxation_time_1e10_W_per_m_K2_s": {"300 K": 8.7, "600 K": 29, "900 K": 47}, "doping_at_that_power_factor_per_cm3": {"300 K": 1e+21, "600 K": 1e+21, "900 K": 1e+21}, "seebeck_coefficient_at_that_power_factor_microvolt_per_K": {"300 K": 60, "600 K": 114, "900 K": 154}, "with_a_coefficient_of_at_least_100_microvolt_per_K": {"highest_power_factor_over_relaxation_time_1e10_W_per_m_K2_s": {"300 K": 8.1}, "doping_at_that_power_factor_per_cm3": {"300 K": 3e+20}, "seebeck_coefficient_at_that_power_factor_microvolt_per_K": {"300 K": 101}}, "gap_of_these_bands_eV": 1.23}, "ground_state": {"method": "r²SCAN+rVV10", "program": "dft", "energy_above_hull_meV_per_atom": 5, "magnetic_order": "none"}, "notes_on_the_results": {"notes": ["The bands are r²SCAN's, corrected by a fit to HSE06's own levels at 44 k-points. Near the edges the fit misses a point that is left out of it by about 3 meV, on average.", "The bands have a gap of 1.23 eV, against a gap of 0.64 eV in r²SCAN with spin–orbit coupling.", "Within 0.3 eV of their top, the valence bands have maxima at Γ (one valley) and at Γ (one valley, 0.12 eV lower).", "At 900 K and light doping, the undoped crystal's own electrons and holes shrink the second set's values, which then hang on the gap.", "The undoped values hang on the gap, and the coefficient above all on the assumption that electrons and holes have the same relaxation time. At 900 K they hold only for a perfect crystal, since a real one's defects can outnumber so few carriers. At 300 and 600 K the gap is too wide for the sums to give them.", "The highest power factor is sought among the dopings of 10¹⁷ to 10²¹ per cm³ that give the coefficient the carriers' own sign, and leave the Fermi level within 0.5 eV of the gap. At 300, 600 and 900 K it is still rising at one of those limits. At 300 K its coefficient is under 100 μV/K in size, so the carriers' own conduction of heat would leave a poor thermoelectric."]}, "run_times": {"this_property": ["r²SCAN single point, 2 runs (8 atoms): 9 s (48 k-points) and 16 s (200 k-points) on 4 vCPUs (AMD EPYC).", "r²SCAN single point with band energies, 2 runs (8 atoms, 128 k-points): 13 s (bands at 4 k-points) and 28 s (bands at 115 k-points) on 4 vCPUs (AMD EPYC).", "r²SCAN+SOC single point with band energies, 5 runs (8 atoms, 96 k-points): from 15 s (bands at 6 k-points) to 28 s (bands at 74 k-points) on 16 vCPUs (AMD EPYC), summing to 1.7 min.", "Gaussian-process model of a hybrid's correction to the bands, 3 runs: 1 to 2 s each on 4 vCPUs (AMD EPYC), summing to 5 s.", "HSE06+SOC single point with band energies, 2 runs (8 atoms, 16 k-points, light settings): 2.0 min (bands at 17 k-points) and 2.3 min (bands at 21 k-points) on 16 vCPUs (AMD EPYC).", "BoltzTraP2, band interpolation and Boltzmann transport (8 atoms, 10 bands, 185 irreducible k-points): 11 s on 4 vCPUs (AMD EPYC).", "BoltzTraP2, band interpolation and search for valleys (8 atoms, 10 bands, 185 irreducible k-points): 11 s on 4 vCPUs (AMD EPYC).", "Together these used 1.7 vCPU-hours."]}}